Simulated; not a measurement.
{"formula": "Dy(SeO3)Cl", "space_group": "Pnma", "property": "lattice thermal conductivity", "of": {"temperature_K": 600}, "method": {"name": "the phonons' Boltzmann equation with three-phonon, four-phonon and isotope scattering, and wave-like tunnelling between branches, on forces from r²SCAN", "program": "Our DFT code, phono3py 4.13 and FourPhonon 1.3, with our own scripts for the force constants", "known_error": "In our test of r²SCAN near 300 K on 7 crystals with such strongly damped phonons, it was typically a factor of 1.4 from the measured value, and mostly too low."}, "notes": ["The crystal is taken as perfectly ordered, and any mixing of its elements on one kind of site, as in a solid solution, would usually lower the conductivity, and greatly if their masses differ widely.", "The conductivity is a mean over directions, for the perfect lattice as it is at 0 K, whether or not that survives to this temperature.", "The force constants were fitted to the forces in 58 randomly displaced supercells, with Born charges found by perturbation theory in our DFT code with r²SCAN.", "The strongest bonds set the cubic forces' share, which says little of a loosely held atom.", "The carriers' medians are weighted by the heat that each mode carries, and that of the free path needn't be the product of the other two. These medians follow whichever modes still carry the heat, so more scattering can raise them.", "The carriers' speed along a direction is only its part that way, and the figures that name no direction are of the mean.", "Branches are counted from the lowest at each wavevector.", "The phonons' mesh has 245 wavevectors, and a listed mode's share of the heat is that of all its equivalent wavevectors together. The modes nearest Γ also stand for the longer waves that the mesh misses, so their shares, and those of the lowest frequencies, depend on the mesh. The four-phonon rates are sampled at random, so the lifetime and share of a mode that is scattered mostly that way can be far off.", "Tunnelling between branches is in the conductivity, and is left out of the shares of the heat and of the medians.", "The 4f levels of Dy, which scatter phonons and hold heat in a real crystal, are left out.", "An element's sites are numbered in the order in which the structure lists them.", "Wavevectors q are in the reciprocal axes of the conventional cell.", "Our tests of these vibrations against measurement had no crystal with a partly filled 4f shell in the core.", "The remaining notes are on the crystal's structure and ground state.", "Dy is calculated as trivalent, with its 4f electrons held in the core, so their moment and levels are left out. Its PAW file is pslibrary's, regenerated with an added f projector that was set by agreement with VASP.", "The gap in r²SCAN is usually too narrow, but the 4f levels that are left out, above all Pr's and Tb's, can really lie inside a wide gap, and make the real one narrower still."], "caution": "Some of these results are doubtful; see the notes after them.", "structure": {"cell": {"a": 7.286, "b": 6.938, "c": 8.79}, "sites": [["Dy", "4c", 0.1035, 0.25, 0.0385], ["Se", "4c", 0.2113, 0.25, 0.6323], ["Cl", "4c", 0.436, 0.25, 0.1846], ["O", "4c", 0.2504, 0.25, 0.8198], ["O", "8d", 0.1407, 0.573, 0.0691]], "relaxed_in": "r²SCAN", "starting_structure": "a calculated one from the Materials Project"}, "values": {"conductivity_W_per_m_K": 1.2, "conductivity_by_axis_W_per_m_K": {"a": 0.64, "b": 1.8, "c": 1.1}, "isotopically_pure_conductivity_W_per_m_K": 1.2, "conductivity_in_100_nm_grains_W_per_m_K": 1.1, "conductivity_by_axis_within_one_100_nm_grain_W_per_m_K": {"a": 0.59, "b": 1.6, "c": 1.0}, "frequency_below_which_heat_is_carried_in_100_nm_grains_cm-1": {"50%": 46, "90%": 208}, "percent_of_heat_by_the_lowest_three_branches_in_100_nm_grains": 61, "lattice_thermal_diffusivity_mm2_per_s": 0.56, "isochoric_heat_capacity_MJ_per_m3_K": 2.09, "heat_carriers": {"median_free_path_nm": 8.8, "median_speed_km_per_s": 2.2, "median_lifetime_ps": 2.8, "percent_of_heat_capacity_that_carries_half_the_heat": 0.93}, "heat_carriers_along_the_best_direction": {"median_speed_km_per_s": 2.3, "median_lifetime_ps": 2.6, "percent_of_heat_capacity_that_carries_half_the_heat": 0.59}, "heat_carriers_along_the_worst_direction": {"median_speed_km_per_s": 1.5, "median_lifetime_ps": 4.3, "percent_of_heat_capacity_that_carries_half_the_heat": 0.29}, "frequency_below_which_heat_is_carried_cm-1": {"50%": 44, "90%": 175}, "percent_of_heat_by_frequency_cm-1": {"0 to 100": 81, "100 to 200": 10, "200 to 300": 2, "300 to 400": 1, "400 to 500": 1, "500 to 600": 1, "over 600": 5}, "percent_of_heat_by_branch": {"1": 18, "2": 27, "3": 21, "4": 7, "5": 1, "6": 1, "7 to 72": 25}, "modes_that_carry_the_most_heat": [{"branch": 2, "at": "q = (0, 1/7, 0)", "equivalent_wavevectors": 2, "frequency_cm-1": 14, "speed_km_per_s": 2.0, "lifetime_ps": 52, "percent_of_heat": 3.5}, {"branch": 3, "at": "q = (1/7, 1/7, 0)", "equivalent_wavevectors": 4, "frequency_cm-1": 41, "speed_km_per_s": 5.4, "lifetime_ps": 3.7, "percent_of_heat": 3.0}, {"branch": 3, "at": "q = (0, 1/7, 0)", "equivalent_wavevectors": 2, "frequency_cm-1": 40, "speed_km_per_s": 5.5, "lifetime_ps": 5.4, "percent_of_heat": 2.7}, {"branch": 2, "at": "q = (2/7, 1/7, 1/5)", "equivalent_wavevectors": 8, "frequency_cm-1": 42, "speed_km_per_s": 4.2, "lifetime_ps": 3.5, "percent_of_heat": 2.6}, {"branch": 2, "at": "q = (1/7, 0, 1/5)", "equivalent_wavevectors": 4, "frequency_cm-1": 19, "speed_km_per_s": 2.3, "lifetime_ps": 16, "percent_of_heat": 2.4}, {"branch": 2, "at": "q = (1/7, 1/7, 1/5)", "equivalent_wavevectors": 8, "frequency_cm-1": 39, "speed_km_per_s": 3.3, "lifetime_ps": 4.3, "percent_of_heat": 2.4}, {"branch": 2, "at": "q = (1/7, 1/7, 0)", "equivalent_wavevectors": 4, "frequency_cm-1": 23, "speed_km_per_s": 2.3, "lifetime_ps": 13, "percent_of_heat": 2.0}, {"branch": 3, "at": "q = (0, 1/7, 1/5)", "equivalent_wavevectors": 4, "frequency_cm-1": 45, "speed_km_per_s": 4.2, "lifetime_ps": 3.6, "percent_of_heat": 1.9}], "heat_capacity_weighted_anharmonic_linewidth_percent_of_frequency": 7.5, "that_linewidth_without_four_phonon_scattering_percent": 3.9, "cubic_forces_at_classical_thermal_displacements_percent_of_harmonic": 22, "four_phonon_percent_of_heat_carrying_phonons_scattering": 33, "tunnelling_percent_of_conductivity": 30}, "ground_state": {"method": "r²SCAN", "program": "our DFT code", "energy_above_hull_meV_per_atom": 0, "magnetic_order_without_4f_moments": "none"}, "notes_on_the_results": {"notes": ["The conductivity would be 42% higher without four-phonon scattering, and unchanged in the relaxation-time approximation.", "Our own correction for the longest sound waves, which phono3py's mesh samples poorly, gives 10% of the conductivity.", "The grains' walls are taken to scatter every phonon. The conductivity in grains includes 0.35 W/(m K) of tunnelling, which was calculated again with the walls' scattering added to the modes' widths. The values by axis within one grain include tunnelling.", "Tunnelling isn't calculated again for the mean values without four-phonon scattering and with one isotope of each element, but is held at 0.35 W/(m K).", "By the fitted force constants, the lowest optical mode at Γ is 41 cm⁻¹, moving the atoms mostly along b, with 46% of its kinetic energy on Dy, 36% on Se and 13% on O (12% on O2); and the lowest mode of the waves that double the cell, at q = (1/2, 0, 0), is 27 cm⁻¹, moving the atoms mostly along b, with 50% of its kinetic energy on Dy, 25% on Se, 14% on O (11% on O2) and 11% on Cl. Under 40 cm⁻¹ the fit can be off by tens of cm⁻¹, and can hide a weak instability. A mode can be low because its atoms are heavy, so these shares needn't show which atom is held most loosely.", "At 600 K its phonons are strongly damped. Heat then also shifts their frequencies, which is left out, and can change the value by a third or more.", "A separate calculation of its harmonic spectrum, by frozen waves, found no imaginary mode at its own wavevectors."]}, "run_times": {"this_property": ["Drawing of randomly displaced supercells: 2 s on 4 vCPUs (AMD EPYC).", "Our DFT code, r²SCAN single point, 62 runs: from 9 s (72 atoms, 4 k-points) to 40 s (120 atoms, 6 k-points) on 16 vCPUs (AMD EPYC), summing to 20 min.", "Our DFT code, r²SCAN DFPT permittivity and Born charges with their ground state (24 atoms, 24 k-points, 96-point k-mesh for the field's response in a reduced basis): 3.2 min on 16 vCPUs (AMD EPYC).", "phono3py and FourPhonon, phonon Boltzmann transport with three-phonon scattering and randomly sampled four-phonon processes, after a fit of force constants to given forces (24 atoms, 245 three-phonon q-points): 6.0 min on 16 vCPUs (Intel Xeon).", "Together these used 7.8 vCPU-hours."]}}